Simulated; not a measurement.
{"formula": "SrAs", "space_group": "P-62m", "property": "piezoelectric response", "method": {"name": "r²SCAN+rVV10, from the Berry phases and stresses of strained cells, the Born charges and the vibrations at Γ, at 0 K, with the response to a field in r²SCAN", "program": "dft", "known_error": "In our tests of r²SCAN on three crystals like wurtzite, d₃₃ was 2 to 20% from the measured one, and a soft crystal's coefficients, or those whose electrons' and atoms' parts largely cancel, can be much further off."}, "notes": ["The coefficients are the independent ones of one domain, in Voigt's notation, with x along a and y in the plane of a and b. e is for a held strain, and d for a free crystal."], "caution": "Some of these results are doubtful; see the notes after them.", "values": {"largest_longitudinal_e_C_per_m2": 0.06, "largest_longitudinal_d_pC_per_N": 1.3, "largest_shear_d_pC_per_N": 2.7, "size_of_hydrostatic_d_pC_per_N": 0.0, "largest_longitudinal_g_mV_m_per_N": 16.0, "largest_thickness_coupling_k2_percent": 0.1, "largest_shear_thickness_coupling_k2_percent": 0.2, "largest_clamped_film_e31f_C_per_m2": 0.09, "largest_harvesting_figure_GPa": 0.1, "e_C_per_m2": {"e11": -0.06}, "d_pC_per_N": {"d11": -1.3}, "elastic_constants_GPa": {"C11": 79.7, "C12": 32.3, "C13": 25.0, "C33": 79.4, "C44": 30.5}}, "structure": {"cell": {"a": 8.268, "c": 6.188}, "sites": [["Sr", "3f", 0.3116, 0, 0], ["Sr", "3g", 0.646, 0, 0.5], ["As", "2e", 0, 0, 0.298], ["As", "4h", "1/3", "2/3", 0.2076]], "relaxed_in": "r²SCAN+rVV10", "starting_structure": "a calculated one from the Materials Project"}, "ground_state": {"method": "r²SCAN+rVV10", "program": "dft", "energy_above_hull_meV_per_atom": 0, "magnetic_order": "none"}, "notes_on_the_results": {"notes": ["The longitudinal e is largest in size along a, at −0.06 C/m². Of that, 0.00 comes from the electrons with the atoms held, and −0.06 from the atoms' shifts, to which the vibration at 166 cm⁻¹ (51% Sr and 49% As, by kinetic energy) gives −0.14.", "A plate's most nearly longitudinal thickness vibration has a coupling k² of up to 0.1%, with the plate's normal along a. Along it, the static permittivity with the cell held is 9.3, and the stiffness against stretching is 80 GPa. A shear thickness vibration's k² is up to 0.2%, with the normal along the lattice's [1 −1 0]. Its motion is along (x, y, z) = (0.50, 0.87, 0.00), with an e of 0.06 C/m² in size and a stiffness at zero field of 23.7 GPa. The static permittivity along that normal is 9.3.", "In a film that its substrate holds in the plane, the transverse coefficient e₃₁,f, which is the charge on its faces for a stretch in the plane, is up to 0.09 C/m² in size, with the film's normal along a. With that normal, e₃₁,f is +0.09 C/m² for a stretch along (x, y, z) = (0.00, 1.00, 0.00), against +0.02 for one across that. Of the +0.09, 0.00 comes from the electrons with the atoms held, and +0.09 from the atoms' shifts, to which the vibration at 166 cm⁻¹ (51% Sr and 49% As, by kinetic energy) gives +0.20. The harvesting figure e₃₁,f²/ε is up to 0.1 GPa, with the normal along a, where the film's relative permittivity is 9.3.", "In size, the largest longitudinal d is 1.3 pC/N, along a. The largest voltage coefficient g of a plate with electrodes on its faces, which is d over the free crystal's permittivity, both along its normal, is 16.0 mV m/N, along a. The largest shear coefficient of any cut is 2.7 pC/N in size, with the field along the lattice's [1 −1 0], and the shear in a plane that contains the field. The crystal isn't polar, so an equal pressure on all sides gives no polarisation.", "No total e here reaches 0.1 C/m², and two programs' values can differ by 0.02 C/m², so e and the figures that follow from it are rough.", "The remaining notes are on the crystal's structure and ground state.", "In r²SCAN+rVV10, a gap as narrow as this crystal's is often half the real one, or less."]}, "run_times": {"this_property": ["r²SCAN+rVV10 finite-difference Γ-point phonons with their ground state (12 atoms, 80 k-points): 76 s on 16 vCPUs (AMD EPYC).", "r²SCAN DFPT permittivity and Born charges with their ground state (12 atoms, 80 k-points, 252-point k-mesh for the density and further k-points of its own for the field's response): 86 s on 16 vCPUs (AMD EPYC).", "r²SCAN+rVV10 single point with Berry-phase polarisation, 3 runs (12 atoms, 96 k-points): 65 to 71 s each on 4 vCPUs (AMD EPYC), summing to 3.4 min.", "r²SCAN+rVV10 single point with Berry-phase polarisation, 2 runs (12 atoms, 96 k-points): 47 s each on 16 vCPUs (AMD EPYC).", "Together these used 82 vCPU-minutes."]}}